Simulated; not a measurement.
{"formula": "Fe2Al", "space_group": "Cmcm", "property": "electric field gradients and quadrupole couplings", "method": {"name": "r²SCAN", "program": "dft", "known_error": "In our tests on 74 crystals, none a known magnet or with a U, 83 quadrupole couplings lay typically 10% from the measured ones, but small ones can be far off, and in four salts with nearly degenerate d orbitals Fe's Mössbauer splittings were mostly 1.6 to 3 times too large."}, "notes": ["The gradients are for atoms at rest. Vzz is the tensor's principal value of largest size. A coupling is the size of eQVzz/h, for the isotope's tabulated quadrupole moment Q (Stone, IAEA, INDC(NDS)-0833, 2021). A site's number counts its element's sites in the structure's order.", "The gradients are those of the magnetic state, whose order, uneven filling of the orbitals or slight distortion can give a site a gradient or an asymmetry that the structure's symmetry forbids. Where it makes a site's atoms differ, the largest is given. An NQR line leaves out the hyperfine field of that order, which would split it.", "The remaining notes are on the crystal's structure and ground state.", "r²SCAN puts the magnetic metals Cr, Fe and Co too low in energy beside many of their compounds, so one that has been made can seem unstable, most of all where that element is among its competing phases.", "r²SCAN can give a metal moments that are too large, or that the real one lacks, and can choose the wrong order."], "caution": "Some of these results are doubtful; see the notes after them.", "values": {"sites": {"Fe1": {"Vzz_1e21_V_per_m2": -3.3, "asymmetry": 0.72}, "Fe2": {"Vzz_1e21_V_per_m2": 2.24, "asymmetry": 0.1}, "Al": {"Vzz_1e21_V_per_m2": 0.37, "asymmetry": 0.67, "Vzz_axis": "along a", "isotope": "27Al", "quadrupole_coupling_size_MHz": 1.32, "highest_NQR_line_MHz": 0.368}}}, "structure": {"cell": {"a": 3.169, "b": 11.733, "c": 4.011}, "sites": [["Fe", "4c", 0, 0.0779, 0.25], ["Fe", "4c", 0, 0.7402, 0.25], ["Al", "4c", 0, 0.4084, 0.25]], "relaxed_in": "r²SCAN", "starting_structure": "a calculated one from the Alexandria database"}, "ground_state": {"method": "r²SCAN", "program": "dft", "energy_above_hull_meV_per_atom": 44, "magnetic_order": "ferromagnetic"}, "notes_on_the_results": {"notes": ["By Löwdin's projections, Al's p orbital along the axis of Vzz holds 0.87 electrons, and the two across it 0.92 each on average. These counts move charge from anions to cations, so they compare only between sites with like neighbours, and to about 0.03 electron. In our tests an imbalance of under 0.2 electron followed the gradient poorly.", "At Fe1 and Fe2, a coarser mesh of k-points may change the gradient by up to a quarter, or by 0.04 × 10²¹ V/m² where it is small.", "The remaining notes are on the crystal's structure and ground state.", "The crystal lies 44 meV per atom above another structure of this formula, one from Alexandria in space group P-3m1."]}, "run_times": {"this_property": ["r²SCAN single point with electric field gradients, 2 runs (6 atoms, spin-polarised): 42 s (2,560 k-points) and 78 s (5,346 k-points) on 16 vCPUs (AMD EPYC).", "r²SCAN single point (6 atoms, 1,296 k-points, spin-polarised): 24 s on 16 vCPUs (AMD EPYC).", "Together these used 38 vCPU-minutes."]}}